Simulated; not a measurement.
{"formula": "K3CoO2", "space_group": "Pnma", "property": "Bader charges", "method": {"name": "r²SCAN, with Bader's analysis of the density", "program": "our DFT code", "known_error": "In our tests on over 100 crystals, our DFT code's and VASP's mean charges of an element differed by 0.01 e in the median, and by about 0.3 e at most, in perchlorates, where our DFT code's match a calculation with all the electrons."}, "notes": ["A Bader charge is not an oxidation state: in a salt it's usually smaller, and in an alloy it also counts how the atoms share the space.", "Our own script averages the atoms' charges, and gives any maximum of the density on a bond between two like atoms of a non-metal or metalloid to those atoms.", "The remaining notes are on the crystal's structure and ground state.", "r²SCAN can choose the wrong magnetic order, or give one to a crystal that really has none."], "caution": "The crystal's structure or ground state is in some doubt; see the notes after the results.", "values": {"mean_charges_e": {"K": 0.78, "Co": 0.3, "O": -1.33}, "mean_basin_volumes_Å3": {"K": 21.3, "Co": 28.3, "O": 18.0}}, "structure": {"cell": {"a": 11.833, "b": 7.258, "c": 5.971}, "sites": [["K", "4c", 0.0964, 0.25, 0.2206], ["K", "8d", 0.1385, 0.0002, 0.6692], ["Co", "4c", 0.3815, 0.25, 0.6808], ["O", "4c", 0.2826, 0.25, 0.463], ["O", "4c", 0.4732, 0.25, 0.9096]], "relaxed_in": "r²SCAN", "starting_structure": "a calculated one from the Materials Project"}, "ground_state": {"method": "r²SCAN", "program": "our DFT code", "energy_above_hull_meV_per_atom": 0, "magnetic_order": "antiferromagnetic"}, "notes_on_the_results": {"notes": ["The remaining notes are on the crystal's structure and ground state.", "Without a U, the gap in r²SCAN of a compound with moments on an open d shell can be several times too narrow."]}, "run_times": {"this_property": ["Our DFT code, r²SCAN single point with Bader charges (24 atoms, 80 k-points, spin-polarised): 41 s on 16 vCPUs (Intel Xeon)."]}}